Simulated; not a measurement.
{"material": "amorphous SiO₂/largely crystalline HfO₂ with an oxide layer of Pm", "family": "dipole layers between amorphous silica and largely crystalline hafnia", "design": {"dopant": "Pm", "codopant": null, "share": 50}, "added_cations_1e14_per_cm2": {"Pm": 7.26}, "method": "Learned potentials made this structure. NEP89 quenched the two films, and PET-MAD relaxed them, and then, with every mass set to 25 u, melted the middle of the stack at 5000 K, held it at 3200 K for 4.5 ps, cooled it to 1400 K in 9 ps and then to 100 K, and relaxed it. r²SCAN in our DFT code at 500 eV (PAW, Γ point, dipole correction) then relaxed it for up to 12 steps, towards 0.12 eV/Å. Atoms tagged 0 stayed where the potentials put them, and those tagged 2 moved as one body. The undoped stacks' and crystalline oxides' values were calculated beforehand in our DFT code, with the same PAW files. A threshold shift is the vacuum step of a blank, which is the same stack with a layer of HfO₂, less this stack's. The learned potential is poor for open 4f shells, so it melted La in place of Pm, and only the DFT relaxation tells the two apart. There Pm is trivalent, with its 4f electrons held in the core, so their levels are left out of the gap.", "check_against_measurements": "This method missed its check: for six elements, differences between mean shifts were 0.32 V off, where 0.25 was allowed and predicting no change gives 0.44. That supports a large change's direction, and not its size. The other quantities are unchecked. No measured shift was compared for Pm.", "limits": "There is no silicon channel, gate metal or fixed charge, and the layer was put at the interface by hand. The potentials have no explicit long-range electrostatics. PET-MAD's energies favour large dipoles more than r²SCAN's do, so it probably exaggerates differences between layers. The slab's free faces can set its gap. The melt's height is fixed by an assumed volume for each oxide, which the added thickness mostly repeats.", "note": "This is one small glass. Its step scatters from glass to glass by 0.6 to 1.2 V, depending on the layer, so only the mean of many is a prediction. A state's shares are as our DFT code divides it among the atoms, and another division would give other shares.", "caution": "Some of these results are doubtful; see the notes after them.", "zero_of_the_shifts": "The blank only adds HfO₂ to HfO₂, which should shift nothing, yet its vacuum step lies 0.26 ± 0.05 V from that of the stack with no layer, for an unknown cause. So the zero of these shifts is unsure by about that much, and those from the blank were mostly more negative than the measured ones.", "threshold_shift_of_all_cells_V": {"mean": -0.532, "standard_error": 0.08, "cells": 127, "mean_from_the_stack_with_no_layer": -0.267}, "r2SCAN": {"vacuum_step_hafnia_less_silica_eV": -0.917, "slab_gap_eV": 4.073, "highest_filled_state_shares": {"O": 0.95, "Si": 0.04, "Hf": 0.0, "Pm": 0.02}, "lowest_empty_state_shares": {"O": 0.39, "Si": 0.0, "Hf": 0.61, "Pm": 0.0}, "threshold_shift_V": -0.378, "largest_force_left_eV_per_angstrom": 0.077, "dopants": {"Pm": {"effective_coordination_number": 5.86, "oxygen_bond_angstrom": 2.412, "share_of_its_oxygens_on_Si": 0.53, "share_of_its_oxygens_on_Hf": 0.53}}, "Si_O_Si_bridges": 40, "oxygens_on_one_Si": 16, "O_O_bonds": 0}, "structure_from_the_learned_potentials": {"cell_angstrom": [10.5, 10.5, 29.0], "elements": "O O Si O O O O Si O O O Si O O O Si O Si Si O O O O O O O Si O Si Si O O O Si O O Si O Si O Si O O O O Si O O Si O Si O O O O Si O O Si O O Si Si O O Si Si O Si Si O O O O Hf O O O O O O O O O Hf Hf O Hf Hf O O Hf O Hf O O O Hf O Hf Hf O O O O O O Hf Hf O O O Hf Hf O O Hf O Hf O O Hf O O O Hf O O O O Hf Hf O Hf O O O Hf O O O O Hf Hf Pm O Pm O O Pm O Pm Pm O O Pm O O Pm Pm O O O O", "tags": "10001001100001100100101100100110101011111001100111110011100001001111001122121112221222121112211211212121222122111212121122221221111222112111212111111111111111111111", "positions_angstrom": [[8.751, 9.636, 9.118], [10.329, 9.98, 5.414], [3.38, 1.358, 6.117], [6.757, 5.049, 8.311], [0.649, 9.143, 9.899], [6.169, 8.656, 5.614], [4.841, 9.188, 7.796], [4.302, 5.717, 13.095], [7.995, 4.535, 14.706], [3.032, 5.545, 5.189], [8.821, 7.913, 5.49], [7.364, 7.682, 6.157], [7.902, 3.769, 6.342], [9.82, 9.67, 15.166], [3.676, 9.764, 10.099], [0.332, 0.782, 6.232], [10.494, 8.426, 7.522], [4.33, 2.041, 9.031], [10.331, 9.633, 8.611], [9.469, 2.91, 8.338], [8.851, 4.696, 10.057], [4.723, 3.605, 8.938], [7.844, 7.071, 10.029], [5.529, 0.923, 9.146], [10.488, 4.592, 6.634], [1.016, 7.548, 5.223], [10.072, 3.722, 9.628], [3.54, 8.05, 5.851], [9.413, 3.357, 6.777], [5.224, 3.989, 10.685], [1.452, 0.629, 11.334], [0.295, 0.471, 7.836], [10.454, 2.749, 10.855], [10.304, 8.426, 5.892], [6.36, 5.15, 10.733], [1.853, 0.997, 5.796], [0.213, 8.574, 11.382], [6.32, 9.102, 9.916], [3.038, 0.43, 11.087], [9.419, 9.429, 11.949], [0.819, 1.973, 12.074], [9.912, 2.078, 5.91], [6.963, 6.157, 5.853], [5.752, 2.688, 11.465], [0.84, 4.605, 9.112], [3.625, 4.202, 5.955], [1.872, 6.428, 7.354], [10.115, 7.092, 11.459], [7.631, 8.462, 9.198], [4.154, 4.726, 11.736], [7.51, 5.49, 9.671], [1.576, 8.605, 12.324], [3.558, 1.579, 7.724], [3.666, 2.724, 5.265], [3.85, 0.294, 12.471], [5.05, 9.871, 9.232], [2.54, 8.477, 14.823], [4.324, 0.111, 5.65], [2.386, 6.914, 5.87], [5.187, 4.408, 6.322], [7.48, 7.823, 7.756], [9.951, 8.041, 15.302], [4.714, 9.126, 6.195], [2.556, 3.998, 7.178], [8.036, 9.792, 18.133], [8.002, 3.078, 15.414], [1.812, 7.649, 13.637], [3.382, 1.844, 10.326], [6.7, 4.818, 6.699], [1.29, 4.928, 7.59], [4.564, 4.733, 14.359], [7.046, 9.534, 13.368], [6.301, 5.8, 23.747], [1.051, 8.554, 21.986], [4.121, 0.949, 16.599], [1.043, 5.826, 21.795], [7.967, 7.31, 17.993], [4.224, 7.731, 18.487], [6.326, 1.939, 20.003], [4.555, 8.556, 21.975], [4.553, 0.58, 21.79], [6.301, 0.55, 23.742], [2.009, 2.766, 12.775], [2.798, 5.801, 23.741], [9.804, 9.674, 22.284], [8.049, 1.837, 23.379], [2.814, 5.09, 19.924], [8.05, 7.086, 23.377], [0.9, 0.684, 19.503], [2.891, 2.269, 15.678], [2.756, 10.108, 16.785], [4.551, 1.838, 23.373], [4.55, 3.304, 21.984], [4.741, 0.724, 19.693], [6.277, 4.63, 20.13], [9.801, 8.238, 23.811], [5.156, 0.537, 14.992], [8.059, 0.721, 19.677], [6.299, 8.241, 23.798], [4.658, 6.025, 19.602], [4.551, 7.09, 23.368], [2.852, 6.486, 13.172], [6.299, 2.991, 23.808], [8.005, 2.06, 18.198], [1.047, 3.301, 21.984], [9.798, 5.796, 23.747], [8.057, 8.55, 21.986], [9.728, 8.526, 18.445], [9.796, 4.42, 22.277], [9.797, 2.989, 23.804], [8.013, 4.626, 18.118], [9.738, 4.594, 20.132], [8.008, 5.98, 19.636], [2.797, 4.422, 22.277], [1.085, 2.198, 18.078], [2.804, 8.24, 23.798], [2.469, 8.033, 17.169], [9.804, 0.548, 23.756], [9.752, 3.302, 18.354], [9.684, 7.121, 19.898], [2.798, 2.99, 23.804], [2.804, 9.673, 22.273], [8.056, 0.575, 21.799], [4.552, 5.826, 21.791], [6.281, 9.853, 20.143], [1.049, 1.837, 23.376], [2.805, 0.549, 23.74], [0.19, 7.773, 16.718], [6.322, 7.168, 19.888], [5.094, 5.003, 17.896], [6.355, 3.31, 18.425], [6.301, 4.422, 22.278], [8.047, 3.297, 21.984], [1.048, 7.088, 23.375], [0.647, 4.851, 18.012], [9.794, 1.902, 19.899], [8.048, 5.825, 21.795], [0.894, 5.933, 19.668], [4.388, 2.28, 18.244], [2.814, 0.049, 19.962], [1.046, 0.579, 21.795], [0.312, 7.248, 14.152], [6.307, 9.673, 22.273], [6.222, 8.541, 18.332], [8.218, 7.402, 12.654], [8.432, 7.513, 15.075], [8.144, 0.856, 12.323], [1.424, 7.712, 18.875], [0.312, 10.204, 17.868], [2.784, 4.184, 17.172], [2.854, 6.286, 16.52], [4.159, 2.542, 13.421], [0.695, 1.025, 15.858], [5.508, 6.831, 13.133], [5.979, 8.296, 16.272], [6.594, 5.862, 15.914], [7.784, 1.747, 14.468], [10.198, 1.501, 13.128], [7.447, 10.138, 15.655], [4.709, 9.041, 13.788], [5.349, 10.411, 17.903], [9.792, 9.846, 20.144], [6.59, 3.169, 16.334], [9.448, 2.808, 16.239]]}, "structure_after_r2SCAN": {"cell_angstrom": [10.5, 10.5, 29.0], "elements": "O O Si O O O O Si O O O Si O O O Si O Si Si O O O O O O O Si O Si Si O O O Si O O Si O Si O Si O O O O Si O O Si O Si O O O O Si O O Si O O Si Si O O Si Si O Si Si O O O O Hf O O O O O O O O O Hf Hf O Hf Hf O O Hf O Hf O O O Hf O Hf Hf O O O O O O Hf Hf O O O Hf Hf O O Hf O Hf O O Hf O O O Hf O O O O Hf Hf O Hf O O O Hf O O O O Hf Hf Pm O Pm O O Pm O Pm Pm O O Pm O O Pm Pm O O O O", "tags": "10001001100001100100101100100110101011111001100111110011100001001111001122121112221222121112211211212121222122111212121122221221111222112111212111111111111111111111", "positions_angstrom": [[8.729, 9.648, 9.066], [10.329, 9.98, 5.414], [3.38, 1.358, 6.117], [6.757, 5.049, 8.311], [0.612, 9.153, 9.908], [6.169, 8.656, 5.614], [4.841, 9.188, 7.796], [4.149, 5.859, 12.868], [7.713, 4.696, 14.365], [3.032, 5.545, 5.189], [8.821, 7.913, 5.49], [7.364, 7.682, 6.157], [7.902, 3.769, 6.342], [9.383, 9.809, 14.921], [3.628, 9.806, 10.102], [0.332, 0.782, 6.232], [10.494, 8.426, 7.522], [4.304, 2.055, 9.035], [10.331, 9.633, 8.611], [9.469, 2.91, 8.338], [8.906, 4.819, 9.955], [4.723, 3.605, 8.938], [7.708, 7.1, 10.03], [5.504, 0.941, 9.159], [10.488, 4.592, 6.634], [1.016, 7.548, 5.223], [10.057, 3.748, 9.615], [3.54, 8.05, 5.851], [9.413, 3.357, 6.777], [5.172, 4.016, 10.643], [1.333, 0.71, 11.279], [0.295, 0.471, 7.836], [10.273, 2.771, 10.876], [10.304, 8.426, 5.892], [6.427, 5.05, 10.752], [1.853, 0.997, 5.796], [0.064, 8.669, 11.388], [6.292, 9.136, 9.91], [2.924, 0.495, 11.048], [9.289, 9.616, 11.852], [0.758, 2.061, 12.046], [9.912, 2.078, 5.91], [6.963, 6.157, 5.853], [5.57, 2.715, 11.497], [0.872, 4.562, 9.111], [3.625, 4.202, 5.955], [1.872, 6.428, 7.354], [9.868, 7.241, 11.489], [7.597, 8.494, 9.18], [4.067, 4.878, 11.515], [7.5, 5.506, 9.669], [1.445, 8.72, 12.29], [3.558, 1.579, 7.724], [3.666, 2.724, 5.265], [3.687, 0.422, 12.454], [5.005, 9.893, 9.239], [2.586, 8.426, 14.68], [4.324, 0.111, 5.65], [2.386, 6.914, 5.87], [5.187, 4.408, 6.322], [7.48, 7.823, 7.756], [9.616, 8.178, 15.044], [4.714, 9.126, 6.195], [2.556, 3.998, 7.178], [7.521, 9.973, 17.776], [7.684, 3.275, 15.118], [1.705, 7.69, 13.535], [3.27, 1.873, 10.245], [6.7, 4.818, 6.699], [1.29, 4.928, 7.59], [4.501, 4.898, 14.126], [6.838, 9.771, 13.178], [5.801, 5.99, 23.399], [0.551, 8.744, 21.639], [3.573, 1.058, 16.316], [0.543, 6.016, 21.447], [7.497, 7.481, 17.65], [3.792, 7.855, 18.086], [5.856, 2.117, 19.645], [4.055, 8.746, 21.627], [4.054, 0.771, 21.442], [5.802, 0.74, 23.395], [1.965, 2.928, 12.582], [2.299, 5.991, 23.393], [9.304, 9.864, 21.936], [7.55, 2.027, 23.032], [2.345, 5.214, 19.57], [7.55, 7.276, 23.029], [0.412, 0.879, 19.176], [2.456, 2.476, 15.427], [2.111, 10.296, 16.377], [4.051, 2.029, 23.026], [4.05, 3.494, 21.636], [4.26, 0.904, 19.369], [5.793, 4.792, 19.771], [9.301, 8.428, 23.464], [4.835, 0.769, 14.845], [7.576, 0.906, 19.334], [5.799, 8.431, 23.451], [4.194, 6.151, 19.23], [4.051, 7.281, 23.02], [2.637, 6.489, 12.953], [5.799, 3.181, 23.46], [7.526, 2.207, 17.828], [0.547, 3.492, 21.636], [9.298, 5.987, 23.399], [7.557, 8.741, 21.639], [9.235, 8.73, 18.13], [9.296, 4.61, 21.929], [9.298, 3.179, 23.457], [7.551, 4.808, 17.77], [9.237, 4.787, 19.801], [7.541, 6.163, 19.292], [2.298, 4.612, 21.929], [0.684, 2.401, 17.807], [2.304, 8.43, 23.45], [2.075, 8.116, 16.879], [9.304, 0.738, 23.408], [9.3, 3.49, 18.05], [9.212, 7.304, 19.556], [2.299, 3.18, 23.456], [2.304, 9.863, 21.925], [7.557, 0.765, 21.451], [4.052, 6.016, 21.444], [5.806, 10.026, 19.797], [0.549, 2.027, 23.028], [2.306, 0.739, 23.393], [-0.249, 7.963, 16.515], [5.832, 7.324, 19.524], [4.607, 5.127, 17.527], [5.891, 3.478, 18.062], [5.801, 4.612, 21.93], [7.548, 3.487, 21.636], [0.548, 7.278, 23.028], [0.177, 4.998, 17.718], [9.3, 2.095, 19.574], [7.548, 6.015, 21.447], [0.431, 6.135, 19.324], [3.916, 2.432, 17.909], [2.326, 0.231, 19.619], [0.547, 0.769, 21.447], [0.211, 7.417, 14.1], [5.808, 9.863, 21.925], [5.752, 8.696, 17.972], [7.862, 7.72, 12.468], [8.166, 7.52, 14.724], [8.129, 0.993, 12.273], [1.014, 7.913, 18.626], [-0.275, 10.472, 17.554], [2.288, 4.217, 17.037], [2.237, 6.31, 16.365], [4.027, 2.662, 13.355], [0.269, 1.208, 15.592], [5.296, 7.048, 12.903], [5.639, 8.556, 15.858], [6.304, 5.94, 15.567], [7.512, 1.899, 14.234], [10.194, 1.602, 13.183], [7.093, 10.412, 15.454], [4.575, 9.191, 13.684], [4.746, 10.495, 17.614], [9.282, 10.033, 19.817], [6.242, 3.416, 15.969], [9.096, 2.99, 15.967]]}, "notes_on_the_results": {"known_limit": "Where our DFT code holds a lanthanide's 4f shell in the core, it uses pslibrary's PAW files with an added f projector. That projector was set by agreement with VASP, so a repeat in VASP isn't wholly independent. "}, "run_times": ["melt and quench of 2 cells with the learned potential PET-MAD, 64 runs (164 atoms): 2,072 to 5,028 s each on 4 vCPUs (AMD EPYC, Intel Xeon).", "r²SCAN relaxation in our DFT code, 128 runs (164 atoms): 156 to 1,005 s each on 16 vCPUs (AMD EPYC, Intel Xeon).", "HSE06 single point in our DFT code, 4 runs (164 atoms): 430 to 716 s each on 16 vCPUs (AMD EPYC, Intel Xeon)."]}